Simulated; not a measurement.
{"formula": "BaBiO3", "space_group": "P2_1/c", "property": "phonon spectrum", "method": {"name": "harmonic phonons by finite displacements in r²SCAN", "program": "The DFT code for the forces and phonopy 4.13 for the interpolation, with our own scripts for the force constants and sums", "known_error": "In our tests of r²SCAN on insulators without moments, the highest optical frequency at Γ, without any longitudinal shift, was typically 1.3% from the measured one (91 crystals) and the entropy at 298 K 1.2% (62), with nine in ten within about 6 and 4%, but one soft polar mode was 30% too low."}, "notes": ["The force constants are from frozen waves at 8 distinct wavevectors, on a superlattice that is at least 12 Å across.", "The LO–TO splitting is from Born charges and ε∞ found by perturbation theory with r²SCAN.", "The sums over the modes are given whether or not the crystal survives to each temperature, and leave out anharmonicity and thermal expansion.", "An instability between the calculated wavevectors could be missed, as could a weak one to a uniform strain.", "The Debye temperature is that of a Debye spectrum with the same mean frequency, and can lie far from the usual one, which rests on the sound waves.", "The dispersion's lines are in the reciprocal axes of the conventional cell, and run from Γ up to the wave that doubles the primitive cell. A point with * is interpolated, which is least sure for the lowest branches, and can make a real mode imaginary. At ζ = 0 the longitudinal modes have their shift for that direction.", "Wavevectors q are in the reciprocal axes of the conventional cell.", "The vibrations are calculated without spin–orbit coupling, which can shift them with such heavy atoms."], "caution": "The crystal's structure or ground state is in some doubt; see the notes after the results.", "structure": {"cell": {"a": 6.2, "b": 6.154, "c": 10.645, "beta": 125.31}, "sites": [["Ba", "4e", 0.243, 0.0103, 0.7491], ["Bi", "2a", 0, 0, 0], ["Bi", "2d", 0.5, 0, 0.5], ["O", "4e", 0.1871, 0.2455, 0.461], ["O", "4e", 0.2127, 0.7295, 0.4616], ["O", "4e", 0.3103, 0.0071, 0.2395]], "relaxed_in": "r²SCAN", "starting_structure": "a measured one from the Crystallography Open Database"}, "values": {"has_imaginary_modes": false, "highest_frequency_cm-1": 570, "optical_frequencies_at_gamma_cm-1": [26, 60, 62, 64, 67, 70, 81, 85, 87, 92, 92, 97, 98, 100, 101, 107, 111, 112, 118, 120, 138, 140, 145, 150, 156, 176, 186, 189, 199, 210, 215, 220, 226, 231, 240, 249, 250, 256, 274, 281, 293, 302, 318, 336, 356, 413, 415, 418, 420, 433, 435, 480, 485, 488, 517, 536, 568], "frequencies_at_zone_boundary_cm-1": {"q = (0, 0, 1/2)": [26, 26, 44, 44, 66, 66, 74, 74, 77, 77, 83, 83, 90, 90, 92, 92, 104, 104, 110, 110, 111, 111, 137, 137, 147, 147, 156, 156, 177, 177, 189, 189, 207, 207, 229, 229, 232, 232, 261, 261, 279, 279, 305, 305, 312, 312, 333, 333, 418, 418, 433, 433, 441, 441, 486, 486, 522, 522, 547, 547], "q = (0, 1/2, 1/2)": [36, 36, 56, 56, 63, 63, 73, 73, 74, 74, 88, 88, 98, 98, 118, 118, 119, 119, 133, 133, 133, 133, 137, 137, 138, 138, 148, 148, 175, 175, 199, 199, 204, 204, 230, 230, 254, 254, 273, 273, 277, 277, 294, 294, 325, 325, 331, 331, 334, 334, 338, 338, 492, 492, 498, 498, 500, 500, 547, 547], "q = (1/2, 0, 0)": [38, 42, 49, 58, 64, 65, 68, 69, 70, 78, 83, 83, 85, 86, 102, 106, 113, 116, 118, 124, 130, 131, 139, 140, 143, 143, 143, 157, 158, 167, 176, 178, 213, 222, 235, 240, 247, 250, 259, 263, 268, 269, 284, 294, 327, 329, 330, 334, 344, 351, 352, 356, 492, 494, 496, 496, 505, 505, 550, 550], "q = (1/2, 0, 1/2)": [42, 42, 55, 55, 61, 61, 69, 69, 73, 73, 85, 85, 93, 93, 100, 100, 108, 108, 111, 111, 125, 125, 132, 132, 146, 146, 151, 151, 179, 179, 183, 183, 211, 211, 234, 234, 245, 245, 255, 255, 275, 275, 287, 287, 330, 330, 344, 344, 351, 351, 419, 419, 460, 460, 494, 494, 520, 520, 555, 555], "q = (0, 1/2, 0)": [49, 49, 56, 56, 59, 59, 70, 70, 82, 82, 88, 88, 94, 94, 101, 101, 113, 113, 115, 115, 135, 135, 146, 146, 151, 151, 152, 152, 177, 177, 202, 202, 210, 210, 225, 225, 238, 238, 266, 266, 277, 277, 298, 298, 324, 324, 333, 333, 337, 337, 415, 415, 457, 457, 499, 499, 516, 516, 552, 552], "q = (1/2, 1/2, 0)": [56, 56, 63, 63, 65, 65, 72, 72, 74, 74, 76, 76, 89, 89, 90, 90, 112, 112, 120, 120, 130, 130, 133, 133, 140, 140, 164, 164, 183, 183, 202, 202, 216, 216, 237, 237, 255, 255, 259, 259, 268, 268, 274, 274, 344, 344, 349, 349, 395, 395, 420, 420, 426, 426, 492, 492, 532, 532, 568, 568], "q = (1/2, 1/2, 1/2)": [59, 59, 60, 60, 70, 70, 73, 73, 76, 76, 80, 80, 83, 83, 93, 93, 93, 93, 116, 116, 125, 125, 132, 132, 137, 137, 174, 174, 191, 191, 198, 198, 209, 209, 235, 235, 256, 256, 258, 258, 263, 263, 272, 272, 343, 343, 353, 353, 415, 415, 421, 421, 429, 429, 486, 486, 536, 536, 570, 570]}, "dispersion_cm-1": {"(ζ, 0, 0)": {"ζ = 0": [0, 0, 0, 26, 60, 62, 64, 67, 70, 81, 85, 87, 92, 92, 97, 98, 101, 102, 107, 111, 112, 118, 120, 140, 141, 150, 155, 172, 176, 186, 189, 199, 210, 219, 220, 226, 232, 246, 250, 253, 274, 281, 293, 302, 302, 318, 336, 356, 413, 416, 420, 428, 433, 480, 485, 488, 517, 522, 536, 568], "ζ = 1/4*": [31, 35, 45, 48, 67, 68, 69, 71, 71, 78, 83, 88, 88, 93, 93, 94, 102, 104, 106, 110, 119, 124, 125, 134, 139, 146, 159, 168, 174, 180, 186, 188, 207, 220, 227, 238, 239, 243, 250, 263, 267, 282, 288, 295, 327, 333, 341, 350, 372, 375, 383, 391, 459, 482, 492, 495, 509, 527, 540, 557], "ζ = 1/2": [38, 42, 49, 58, 64, 65, 68, 69, 70, 78, 83, 83, 85, 86, 102, 106, 113, 116, 118, 124, 130, 131, 139, 140, 143, 143, 143, 157, 158, 167, 176, 178, 213, 222, 235, 240, 247, 250, 259, 263, 268, 269, 284, 294, 327, 329, 330, 334, 344, 351, 352, 356, 492, 494, 496, 496, 505, 505, 550, 550]}, "(0, ζ, 0)": {"ζ = 0": [0, 0, 0, 26, 60, 62, 64, 67, 71, 81, 85, 88, 92, 97, 98, 100, 101, 104, 107, 111, 112, 118, 120, 138, 145, 150, 155, 166, 177, 186, 191, 199, 210, 215, 223, 231, 240, 249, 250, 256, 273, 281, 282, 293, 302, 318, 337, 356, 413, 415, 419, 433, 435, 480, 485, 488, 517, 519, 536, 568], "ζ = 1/4*": [29, 31, 41, 59, 63, 64, 67, 68, 80, 86, 87, 87, 90, 97, 97, 98, 99, 107, 108, 120, 121, 126, 126, 141, 143, 152, 153, 166, 177, 187, 192, 200, 211, 215, 221, 231, 236, 247, 255, 258, 272, 287, 295, 298, 306, 316, 334, 352, 380, 382, 414, 417, 430, 473, 495, 498, 512, 530, 538, 563], "ζ = 1/2": [49, 49, 56, 56, 59, 59, 70, 70, 82, 82, 88, 88, 94, 94, 101, 101, 113, 113, 115, 115, 135, 135, 146, 146, 151, 151, 152, 152, 177, 177, 202, 202, 210, 210, 225, 225, 238, 238, 266, 266, 277, 277, 298, 298, 324, 324, 333, 333, 337, 337, 415, 415, 457, 457, 499, 499, 516, 516, 552, 552]}, "(0, 0, ζ)": {"ζ = 0": [0, 0, 0, 26, 60, 62, 64, 67, 70, 81, 85, 87, 92, 92, 97, 98, 101, 105, 107, 111, 112, 118, 120, 140, 145, 150, 155, 170, 176, 186, 189, 199, 210, 216, 220, 226, 238, 249, 250, 256, 274, 281, 292, 293, 302, 318, 336, 356, 413, 416, 420, 433, 433, 480, 485, 488, 517, 519, 536, 568], "ζ = 1/4*": [19, 21, 27, 47, 57, 64, 67, 67, 71, 78, 81, 91, 92, 94, 96, 99, 102, 105, 106, 109, 111, 117, 119, 143, 147, 150, 155, 164, 179, 180, 192, 196, 198, 214, 224, 228, 236, 239, 255, 266, 268, 288, 292, 296, 311, 317, 329, 350, 417, 418, 421, 433, 433, 466, 486, 487, 515, 531, 532, 562], "ζ = 1/2": [26, 26, 44, 44, 66, 66, 74, 74, 77, 77, 83, 83, 90, 90, 92, 92, 104, 104, 110, 110, 111, 111, 137, 137, 147, 147, 156, 156, 177, 177, 189, 189, 207, 207, 229, 229, 232, 232, 261, 261, 279, 279, 305, 305, 312, 312, 333, 333, 418, 418, 433, 433, 441, 441, 486, 486, 522, 522, 547, 547]}}, "density_of_states": {"bin_width_cm-1": 40, "percent_of_modes": [1, 15, 17, 12, 7, 8, 9, 4, 7, 3, 4, 2, 4, 4, 1]}, "mean_frequency_cm-1": 224, "mean_frequency_by_element_cm-1": {"Ba": 91, "Bi": 134, "O": 298}, "debye_temperature_of_the_mean_frequency_K": 430, "widest_gap_cm-1": 0, "zero_point_energy_meV_per_atom": 41.7, "vibrational_free_energy_meV_per_atom": {"50 K": 41, "100 K": 37, "200 K": 20, "298 K": -7, "600 K": -131, "1000 K": -353}, "vibrational_entropy_J_per_K_mol_atoms": {"50 K": 3.9, "100 K": 10.8, "200 K": 22.2, "298 K": 30.6, "600 K": 46.8, "1000 K": 59.3}, "isochoric_heat_capacity_J_per_K_mol_atoms": {"50 K": 6.9, "100 K": 13.3, "200 K": 19.6, "298 K": 22.0, "600 K": 24.1, "1000 K": 24.6}, "isochoric_specific_heat_at_298_K_J_per_g_K": 0.279, "mean_on_site_force_constant_N_per_m": {"Ba": 83, "Bi": 298, "O": 102}, "rms_displacement_along_one_axis_at_298_K_Å": {"Ba": 0.102, "Bi": 0.07, "O": 0.128}, "rms_displacement_along_one_axis_at_0_K_Å": {"Ba": 0.04, "Bi": 0.029, "O": 0.07}, "rms_displacement_by_axis_at_298_K_Å": {"Ba": {"a": 0.096, "b": 0.111, "c": 0.097}, "Bi": {"a": 0.069, "b": 0.071, "c": 0.069}, "O": {"a": 0.121, "b": 0.139, "c": 0.123}}}, "measured": ["Measured on BaBiO3 (monoclinic distorted perovskite, C2/m): highest zone-centre phonon 570 cm⁻¹ (Raman scattering)."], "ground_state": {"method": "r²SCAN", "program": "dft", "energy_above_hull_meV_per_atom": 0, "magnetic_order": "none"}, "notes_on_the_results": {"notes": ["The optical frequencies at Γ are without the shift of the longitudinal modes, which takes none above the highest.", "The zone's boundary is listed only where a wave doubles the cell. The softest mode there has 52% of its kinetic energy on Ba, 29% on O and 19% on Bi, and moves the atoms mostly along b. O moves furthest.", "The spectrum has no gap wider than 6 cm⁻¹.", "The remaining notes are on the crystal's structure and ground state.", "In r²SCAN, a gap as narrow as this crystal's is often half the real one, or less."]}, "run_times": {"this_property": ["r²SCAN single point, 145 runs: from 25 s (20 atoms, 192 k-points) to 3.4 min (40 atoms, 96 k-points) on 16 vCPUs, summing to 3.6 h.", "r²SCAN DFPT permittivity and Born charges with their ground state (20 atoms, 72 k-points, 384-point k-mesh for the density and further k-points of its own for the field's response): 3.6 min on 16 vCPUs (AMD EPYC).", "phonopy, phonon spectrum and thermal properties from given force constants (20 atoms): 5 s on 4 vCPUs (AMD EPYC).", "phonopy, phonon density of states from given force constants (20 atoms): 3 s on 4 vCPUs (AMD EPYC).", "phonopy, phonon dispersion from given force constants (20 atoms): 2 s on 4 vCPUs (AMD EPYC).", "Together these used 58 vCPU-hours."]}}